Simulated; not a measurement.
{"formula": "Y6P5Se", "space_group": "C2/m", "property": "surface energy and work function", "of": {"face": "(0 1 0)", "terminations": ["Y2PSe, with Y2P2 at 2.03 Å beneath it as cut", "Y2P2, with Y2P2 at 1.97 Å beneath it as cut"]}, "method": {"name": "r²SCAN on a slab", "program": "dft", "known_error": "In our r²SCAN tests, work functions were 0.2 eV too low on average and up to 0.7 (37 faces of 16 crystals), and five elements' mean surface energies within 21% of measurement; compounds' are untested."}, "notes": ["The surface stress is rough: in our test on one face of a metal, it went from 0.8 to 1.9 N/m with the mesh and the thickness.", "The cut breaks 13.1 Y–P (2.83 to 2.85 Å) and 4.4 Y–Se (2.92 Å) bonds per nm², for the two new faces together.", "The slab's two sides differ, so its energy and stress are their means, and any pair of numbers is in the order of the terminations.", "The slab is bare and stoichiometric. A learned potential (PET-OMat) chose its cut and starting positions, from which r²SCAN relaxed it, with its middle held. A reconstruction may have been missed, and no other thickness was tried."], "structure": {"cell": {"a": 6.977, "b": 12.073, "c": 6.972, "beta": 109.53}, "sites": [["Y", "4i", 0.2425, 0, 0.7554], ["Y", "8j", 0.2436, 0.1713, 0.245], ["P", "2a", 0, 0, 0], ["P", "4g", 0, 0.3357, 0], ["P", "4h", 0, 0.1669, 0.5], ["Se", "2d", 0, 0.5, 0.5]], "relaxed_in": "r²SCAN", "starting_structure": "a calculated one from the Alexandria database", "slab": {"atoms": 24, "thickness_A": 12.1, "surface_cell": {"a": 6.97, "b": 6.98, "gamma": 70.5}}}, "values": {"mean_surface_energy_J_per_m2": 1.47, "work_function_eV": [3.09, 3.55], "mean_tensile_surface_stress_averaged_over_directions_N_per_m": 1.0, "outer_atoms_move_out_from_slab_middle_A": [{"Y": -0.21, "Se": 0.14, "P": 0.03}, {"Y": -0.13, "P": 0.04}]}, "ground_state": {"method": "r²SCAN", "program": "dft", "energy_above_hull_meV_per_atom": 0, "magnetic_order": "none"}, "run_times": {"this_property": ["The learned potential PET-OMat, first guess at the structure, which DFT may not use (12 atoms): 9 s on 4 vCPUs (AMD EPYC).", "The learned potential PET-OMat, screening and relaxations of candidate slabs, 3 runs (at most 112 atoms): from 31 s (1 face) to 3.1 min (17 faces) on 16 vCPUs (AMD EPYC), summing to 4.3 min.", "r²SCAN relaxation in a fixed cell, 3 runs (cell with vacuum, 5 steps): from 45 s (48 atoms, 20 k-points) to 72 s (48 atoms, 15 k-points) on 16 vCPUs, summing to 2.9 min.", "r²SCAN single point, 6 runs: from 23 s (12 atoms, 805 k-points) to 84 s (48 atoms, 35 k-points, cell with vacuum) on 16 vCPUs, summing to 5.9 min.", "Together these used 3.5 vCPU-hours.", "These runs were for 3 cuts of its faces together."]}}